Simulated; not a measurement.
{"material": "amorphous Sn₃₈Zn₃₆Ga₂₆ oxide", "nominal_atomic_percent": {"Ga": 10.36, "O": 60.16, "Sn": 15.14, "Zn": 14.34}, "how_its_cells_were_made": "The learned potential PET-MAD-S 1.6 cooled 6 melts of about 98 atoms (starting temperature 3200 to 3600 K) at 71 to 79 K/ps, with its pressure corrected to DFT's, to 45% of their starting temperature, and then to 300 K in a few ps. VASP, in r²SCAN+rVV10 without spin, then relaxed each glass's atoms and volume at 0 K. Springs kept the hot anions from pairing. So fast a quench leaves more disorder than a real glass has, and the composition may really crystallise or unmix.", "cell": "Number 3 of 6. One cell's values scatter about the glass's.", "atoms_in_the_cell": {"Ga": 10, "O": 59, "Sn": 15, "Zn": 14}, "structure": {"method": "A learned potential's quench, last relaxed in r²SCAN+rVV10 by our DFT code.", "cubic_cell_side_angstrom": 10.589, "positions_angstrom": {"Ga": [[5.67, 2.17, 8.02], [7.27, 2.98, 2.95], [7.42, 2.34, 0.17], [1.62, 3.43, 0.65], [8.62, 3.08, 7.71], [0.67, 8.83, 8.27], [9.27, 6.27, 7.63], [1.91, 9.07, 5.02], [4.15, 8.13, 2.2], [2.21, 3.84, 5.23]], "O": [[7.78, 9.76, 2.73], [4.35, 6.41, 1.73], [7.22, 3.23, 4.8], [1.55, 4.76, 3.56], [5.38, 4.01, 3.11], [5.93, 0.72, 4.78], [3.49, 3.73, 1.07], [3.88, 5.69, 8.14], [0.81, 10.52, 8.94], [8.87, 4.61, 6.85], [7.92, 6.51, 0.67], [9.2, 8.77, 0.63], [3.33, 0.84, 0.47], [10.24, 5.55, 9.09], [6.62, 9.49, 9.27], [2.29, 1.17, 6.91], [6.4, 5.83, 5.74], [2.02, 4.75, 9.88], [3.78, 2.73, 5.23], [10.58, 6.85, 1.98], [7.66, 6.59, 8.49], [5.3, 7.78, 7.23], [10.49, 4.09, 1.16], [6.36, 1.59, 1.98], [1.56, 4.66, 6.72], [9.78, 8.33, 3.84], [3.69, 5.24, 4.98], [7.44, 1.75, 7.45], [1.49, 2.33, 2.2], [10.26, 2.17, 7.64], [1.95, 7.59, 7.61], [5.08, 0.59, 7.26], [3.61, 9.87, 9.05], [1.17, 2.36, 9.77], [0.59, 9.49, 6.33], [1.23, 8.06, 9.96], [8.34, 3.5, 9.51], [8.99, 2.1, 3.0], [8.72, 1.08, 0.18], [7.54, 3.9, 1.32], [5.28, 9.39, 1.28], [2.45, 8.9, 2.09], [5.74, 3.88, 7.24], [7.31, 8.9, 5.81], [1.89, 7.31, 4.66], [1.59, 0.14, 4.27], [3.98, 0.81, 3.17], [5.02, 8.68, 3.73], [9.49, 4.96, 3.75], [3.81, 2.61, 8.71], [3.49, 9.45, 5.83], [5.92, 1.72, 9.88], [9.48, 8.33, 7.99], [9.24, 0.35, 5.51], [7.11, 6.73, 3.22], [0.7, 2.69, 4.92], [0.42, 10.47, 1.57], [9.73, 6.82, 5.86], [5.76, 5.11, 9.95]], "Sn": [[9.03, 4.98, 0.1], [2.53, 1.02, 9.02], [5.91, 10.38, 3.02], [0.47, 1.04, 6.03], [3.97, 4.36, 9.7], [0.23, 6.46, 4.01], [0.6, 8.54, 1.12], [8.42, 7.85, 2.28], [3.98, 0.76, 5.57], [5.88, 5.95, 7.88], [2.22, 0.42, 2.27], [10.55, 3.34, 3.13], [5.14, 10.44, 10.21], [5.36, 4.1, 5.2], [9.26, 8.86, 5.78]], "Zn": [[1.6, 6.4, 9.15], [6.16, 7.58, 4.86], [7.58, 1.3, 5.56], [3.65, 8.59, 7.62], [0.88, 3.76, 8.25], [6.21, 5.65, 1.48], [9.11, 0.39, 1.94], [3.49, 5.13, 2.88], [2.76, 6.21, 6.46], [6.3, 9.51, 7.34], [10.1, 1.2, 9.55], [4.51, 2.44, 2.07], [8.1, 8.26, 9.61], [8.16, 5.13, 5.13]]}}, "density": {"method": "The volume that VASP's r²SCAN+rVV10 gave after the learned potential's quench.", "known_error": "It was 4% from the measured density (root mean square) in 45 oxide glasses and dense films.", "g_per_cm3": 6.07}, "thermal_conductivity": {"method": "Calculated by the harmonic theory of Allen and Feldman, in r²SCAN+rVV10 without spin, by our plane-wave PAW DFT code. That relaxed the cell's atoms again at its volume, to 0.003 eV/Å, and found its force constants by perturbation theory, at 500 eV and Γ. They were interpolated to 4×4×4 wavevectors, with the long-ranged forces of the Born charges. A mode's diffusivity sums its couplings to the others by the heat flux, and we gave that sum's delta function a Gaussian's standard deviation of 1 meV, which is four spacings of the lower half of the modes. The modes have Bose–Einstein statistics, and the structure is frozen at every temperature. Anharmonicity, the long free paths of sound waves, any electrons' heat and a film's interfaces are left out.", "known_error": "It usually reads low, and it failed its check on films. For about 55 bulk oxide glasses at room temperature, it gave a median 0.8 of the measured value, and 0.65 to 1.1 for eight in ten. About a quarter of those were measured as diffusivities, which we multiplied by our own heat capacities. For 19 oxide and nitride films the median was 0.8 too, but that range was 0.5 to 1.6, and it predicted the changes between one laboratory's films no better than assuming none. In–Zn and In–Ga–Zn oxides read 0.45 to 0.75, and no oxide of Hf or Zr could be checked. Other temperatures are nearly unchecked, and the cold values can be much lower still, as Si₃N₄'s was at 100 K.", "at_300_k_w_per_m_k": 0.833, "along_x_y_and_z_at_300_k_w_per_m_k": [0.869, 0.834, 0.796], "by_temperature_w_per_m_k": {"100 K": 0.459, "150 K": 0.611, "200 K": 0.713, "250 K": 0.783, "300 K": 0.833, "400 K": 0.893, "500 K": 0.926, "600 K": 0.945}}, "dielectric_response": {"method": "Perturbation theory in r²SCAN+rVV10 by our DFT code, on a shifted 2×2×2 mesh, with the ions' part from the harmonic modes at Γ. One soft mode can dominate that part in a cell.", "known_error": "These weren't themselves checked against measurements. In 356 oxide cells both constants were a median 2% above those of a method in VASP, whose static constant erred by about 25% against measured oxides. That one was 1.6 to 1.8 times too high for five of nine films with much La or Zr, and only 0.4 to 0.6 of the four highest measured constants, those of Nb₂O₅, SrTa₂O₆, LaLuO₃ and a bismuth borate.", "electronic_dielectric_constant": 4.12, "static_dielectric_constant": 16.1, "mean_born_charges_e": {"Ga": 2.97, "O": -2.05, "Sn": 3.99, "Zn": 2.25}}, "run_times": ["r²SCAN+rVV10 relaxation, perturbation theory with a field and Allen–Feldman sums in our DFT code (98 atoms): 558 s on 16 vCPUs (AMD EPYC)."]}